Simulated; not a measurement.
{"formula": "EuB2S4", "space_group": "P2_1/c", "property": "band gap and magnetic moments under pressure", "method": {"name": "r²SCAN, from cells of slightly less and more volume with the shape and atoms relaxed, at 0 K", "program": "dft", "known_error": "In our tests of r²SCAN on nine mostly stiff crystals without moments, the gap's dE/d ln V was on average 1.0 eV from the measured one and its dE/dP 7 meV per GPa, though a soft crystal's error per GPa can be many times that, and those tests say nothing of a magnet's slopes."}, "notes": ["The remaining notes are on the crystal's structure and ground state.", "r²SCAN can make the volume of a compound of divalent Eu 5% too small.", "r²SCAN puts europium's filled 4f states too high, so the real gap may be much wider than r²SCAN's.", "r²SCAN can choose the wrong magnetic order, or give one to a crystal that really has none."], "values": {"gap_slope_with_pressure_meV_per_GPa": -31.0, "gap_slope_with_log_volume_eV": 1.56, "least_direct_gap_slope_with_log_volume_eV": 1.53, "log_moment_slope_with_log_volume": 0.01, "hydrostatic_bulk_modulus_GPa": 50.2}, "structure": {"cell": {"a": 6.427, "b": 14.094, "c": 6.101, "beta": 109.85}, "sites": [["Eu", "4e", 0.189, 0.1032, 0.3007], ["B", "4e", 0.2697, 0.7273, 0.8247], ["B", "4e", 0.4671, 0.5836, 0.5729], ["S", "4e", 0.0821, 0.7395, 0.0106], ["S", "4e", 0.2629, 0.0067, 0.8584], ["S", "4e", 0.3728, 0.5984, 0.8365], ["S", "4e", 0.4696, 0.1963, 0.0566]], "relaxed_in": "r²SCAN", "starting_structure": "a measured one from the Crystallography Open Database"}, "ground_state": {"method": "r²SCAN", "program": "dft", "energy_above_hull_meV_per_atom": 0, "band_gap_eV": 1.0, "magnetic_order": "ferromagnetic"}, "notes_on_the_results": {"notes": ["With 2% less and more volume (steps of 0.02 in ln V), and the shape and atoms relaxed, in the same magnetic order, the pressure changes by +1.05 and −0.95 GPa, which is a bulk modulus of 50.2 GPa. Each 1% of volume changes a by 0.34%, b by 0.23% and c by 0.30%, and the angles too.", "The r²SCAN gap changes by −31 meV when squeezed and by +32 meV when stretched, so dE/d ln V is 1.56 eV and dE/dP is −31.0 meV per GPa.", "The least direct gap changes by −30 meV when squeezed and by +31 meV when stretched, so its dE/d ln V is 1.53 eV and its dE/dP is −30.5 meV per GPa.", "The integral of the spin density's size, which is 1.02 μB per atom, changes by −0.02% when squeezed and by +0.01% when stretched, so d ln m/d ln V is 0.01. The net moment doesn't change."]}, "run_times": {"this_property": ["r²SCAN relaxation in a fixed cell, 7 runs (28 atoms, 80 k-points, spin-polarised): from 58 s (3 steps) to 1.9 min (5 steps) on 16 vCPUs (AMD EPYC), summing to 10 min.", "r²SCAN single point with band energies, 3 runs (28 atoms, 80 k-points, bands at 30 k-points, spin-polarised): 38 to 49 s each on 16 vCPUs (AMD EPYC), summing to 2.2 min.", "Together these used 3.2 vCPU-hours."]}}